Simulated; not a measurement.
{"formula": "Sr8PdPt2", "space_group": "C2/m", "property": "plasma frequency and Fermi velocity", "method": {"name": "r²SCAN", "program": "The DFT code and BoltzTraP2 26.3.1", "known_error": "In our tests on 28 metals, its plasma frequencies missed the measured ones by 13% in the median and were mostly too high, most of all in the magnets Fe and FeSn, at 1.7 and 2.6 times the measured."}, "notes": ["BoltzTraP2 interpolated the bands from 1059 irreducible k-points. The sums over the Fermi surface are at 300 K, without spin–orbit coupling. The plasma frequency is Drude's, unscreened. All electrons are taken to have one mean free path λ, which isn't calculated. Correlations that make electrons heavier are left out."], "structure": {"cell": {"a": 13.132, "b": 9.501, "c": 7.382, "beta": 107.39}, "sites": [["Sr", "4i", 0.1406, 0, 0.7511], ["Sr", "4i", 0.4265, 0, 0.2429], ["Sr", "8j", 0.1488, 0.2058, 0.2643], ["Pd", "2a", 0, 0, 0], ["Pt", "4i", 0.3126, 0, 0.5475]], "relaxed_in": "r²SCAN", "starting_structure": "a calculated one from the Alexandria database"}, "values": {"plasma_frequency_eV": 2.1, "rms_fermi_velocity_1e5_m_per_s": 3.69, "resistivity_times_mean_free_path_1e-16_ohm_m2": 43.0, "lowest_plasma_frequency_eV": 1.98, "highest_plasma_frequency_eV": 2.3, "resistivity_times_mean_free_path_along_best_axis_1e-16_ohm_m2": 37.1, "resistivity_times_mean_free_path_along_worst_axis_1e-16_ohm_m2": 50.3}, "ground_state": {"method": "r²SCAN", "program": "dft", "energy_above_hull_meV_per_atom": 29, "magnetic_order": "none"}, "notes_on_the_results": {"notes": ["The plasma frequency is 2.30 eV at 5° from the normal to the ab plane, 2.00 along b and 1.98 at 5° from a, with a root mean square of 2.10. On their own k-mesh, these sums have 0.50 states per eV and atom at the Fermi level.", "The resistivity times λ is 37.1 × 10⁻¹⁶ Ω m² at 8° from the normal to the ab plane, 43.8 along b and 50.3 at 8° from a, with a harmonic mean of 43.0."]}, "run_times": {"this_property": ["r²SCAN single point with band energies, 7 runs (11 atoms, 105 k-points): from 12 s (bands at 54 k-points) to 60 s (bands at 1,059 k-points) on 16 vCPUs (AMD EPYC), summing to 4.2 min.", "BoltzTraP2, band interpolation and Boltzmann transport, 4 runs (11 atoms, 5 bands): from 2 s (54 irreducible k-points) to 4 s (1,059 irreducible k-points) on 4 vCPUs (AMD EPYC), summing to 12 s.", "Together these used 68 vCPU-minutes."]}}